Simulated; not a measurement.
{"formula": "C13H10Cl2O3", "space_group": "P-1", "property": "Bader charges", "method": {"name": "r²SCAN+rVV10, with Bader's analysis of the density", "program": "our DFT code", "known_error": "In our tests on over 100 crystals, our DFT code's and VASP's mean charges of an element differed by 0.01 e in the median, and by about 0.3 e at most, in perchlorates, where our DFT code's match a calculation with all the electrons."}, "notes": ["Sites are numbered by element in the order of the structure's list, and are given only where an element's atoms differ by 0.05 e or more.", "A Bader charge is not an oxidation state: in a salt it's usually smaller, and in an alloy it also counts how the atoms share the space.", "Our own script averages the atoms' charges, and gives any maximum of the density on a bond between two like atoms of a non-metal or metalloid to those atoms.", "The remaining notes are on the crystal's structure and ground state.", "In a crystal of molecules, the gap in r²SCAN+rVV10 was typically 35 to 45% narrower than by G₀W₀ in our tests."], "structure": {"cell": {"a": 7.818, "b": 8.374, "c": 9.667, "alpha": 82.06, "beta": 71.33, "gamma": 78.66}, "sites": [["C", "2i", 0.032, 0.225, 0.3858], ["C", "2i", 0.1155, 0.304, 0.0501], ["C", "2i", 0.1133, 0.6615, 0.5075], ["C", "2i", 0.187, 0.312, 0.2921], ["C", "2i", 0.2073, 0.3422, 0.1383], ["C", "2i", 0.1979, 0.3694, 0.9072], ["C", "2i", 0.2517, 0.8436, 0.2822], ["C", "2i", 0.2616, 0.7558, 0.4135], ["C", "2i", 0.3352, 0.4427, 0.9161], ["C", "2i", 0.3791, 0.9422, 0.202], ["C", "2i", 0.4098, 0.7659, 0.4609], ["C", "2i", 0.4605, 0.1366, 0.6163], ["C", "2i", 0.4796, 0.047, 0.744], ["H", "2i", 0.0019, 0.2375, 0.0849], ["H", "2i", 0.0332, 0.8234, 0.6802], ["H", "2i", 0.0483, 0.6199, 0.4373], ["H", "2i", 0.0894, 0.1225, 0.4496], ["H", "2i", 0.1602, 0.3688, 0.8095], ["H", "2i", 0.2416, 0.4429, 0.5222], ["H", "2i", 0.3477, 0.129, 0.5768], ["H", "2i", 0.3654, 0.0105, 0.1018], ["H", "2i", 0.4353, 0.5076, 0.8365], ["H", "2i", 0.4217, 0.6966, 0.5617], ["O", "2i", 0.1823, 0.5267, 0.591], ["O", "2i", 0.2912, 0.3561, 0.3469], ["O", "2i", 0.343, 0.4272, 0.0546], ["Cl", "2i", 0.0694, 0.8395, 0.2169], ["Cl", "2i", 0.3255, 0.9177, 0.8405]], "relaxed_in": "r²SCAN+rVV10", "starting_structure": "a measured one from the Crystallography Open Database"}, "values": {"mean_charges_e": {"C": 0.2, "H": 0.14, "O": -1.17, "Cl": -0.25}, "charges_of_unlike_sites_e": {"C1": -0.01, "C2": -0.02, "C3": 0.57, "C4": 1.01, "C5": 0.42, "C6": 0.02, "C7": 0.03, "C8": 0.01, "C9": 0.45, "C10": 0.05, "C11": -0.02, "C12": 0.02, "C13": 0.05, "H1": 0.09, "H2": 0.04, "H3": 0.06, "H4": 0.04, "H5": 0.13, "H6": 0.61, "H7": 0.08, "H8": 0.1, "H9": 0.16, "H10": 0.1, "O1": -1.17, "O2": -1.21, "O3": -1.14}, "mean_basin_volumes_Å3": {"C": 9.7, "H": 5.7, "O": 16.1, "Cl": 30.3}}, "ground_state": {"method": "r²SCAN+rVV10", "program": "our DFT code", "energy_above_hull_meV_per_atom": 273, "magnetic_order": "none"}, "notes_on_the_results": {"notes": ["The remaining notes are on the crystal's structure and ground state.", "Its volume ends 8% smaller than in the measured structure from which it began. The calculation leaves out thermal and zero-point expansion."]}, "run_times": {"this_property": ["Our DFT code, r²SCAN+rVV10 single point with Bader charges (56 atoms, 80 k-points): 33 s on 16 vCPUs (AMD EPYC)."]}}